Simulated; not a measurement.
{"film": "amorphous In–Ga–Zn oxide (In:Ga:Zn = 1:2:1)", "defect": "one H in an oxygen vacancy", "method": "Plane-wave PAW DFT in VASP 6.6.1, with the potentials In_d, Ga_d_GW, Zn, O and H, at 450 eV, in a periodic amorphous cell of about 72 metal atoms, made self-consistent at the one k-point (¼, ¼, ¼). Each run begins with a rough one in PBEsol, which in a charged cell gives a BRMIX warning, as it starts from neutral atoms. Every run is a single point at a structure that r²SCAN relaxed in our DFT code, in a cell that a learned potential had quenched. A defect's structure is a minimum from a search about one site. It needn't be the lowest there, nor its charge the stable one. The cell has one defect for about 100 O, and a uniform background cancels any charge. Its O are matched to the perfect film's by the least movement, which also names any vacant site, and a distance from the defect is from the nearest of that site and its H. r²SCAN and LAK are meta-GGAs, and HSE06 is a screened hybrid. A quadrupole coupling, as NMR sees it, is C_Q = eQV_zz/h, where V_zz is the largest principal value in size of the electric field gradient at the nucleus, with the atoms at rest and no spin. η is that tensor's asymmetry, from 0 to 1, and near 1 the sign of C_Q means little. Q is 2.85783 for ²H, −25.58 for ¹⁷O, 772 for ¹¹⁵In, 107 for ⁷¹Ga and 122 for ⁶⁷Zn, in mb (Pyykkö, Mol. Phys. 116, 1328, 2018), the last good to 8%. The cores are frozen, so their polarisation is left out. The atoms described are any H, any hydroxyl's O, the nearest metal to any H on metal and, where electrons are trapped, the nearby metal or pair of metals whose spheres gain most s electrons in r²SCAN. Beside an H, those must also match the metals that hold the electrons in our DFT code. If that leaves no O or no metal, the most changed one is added, which is that within 4 Å whose 1s level the defect moves most, up or down. In, Ga and Zn count as bonded to O within 2.65, 2.35 and 2.5 Å, and to H within 2.45, 2.2 and 2.25, and H to O within 1.3.", "film's_making": "The film is modelled by 8 cubic, periodic and stoichiometric cells of 171 atoms, with no surface and no hydrogen of their own. A learned potential cooled each from a melt, at 10 K/ps from 1,900 to 700 K, at no pressure. r²SCAN relaxed the cells to zero pressure, though a cube keeps a shear stress of about 1 GPa, and aged them: it put a vacancy (neutral, and +2) or a proton at each O, or a hydride beside each metal atom, relaxed, undid that and relaxed again, and kept any form that was over 0.04 eV lower with no O–O or metal–metal bond. A wider search can still find lower ones. A sputtered or ALD film isn't made so, and its structure may differ.", "known_errors": "Against PySCF's r²SCAN with all electrons in 11 small molecules, the gradients at In, Ga and Zn were on average 10 to 12% too small with the usual potentials, and 2 to 4% with semicore ones, which free the next s and p shells. With either they were about 4% too small at O, and 3% too large at H. In four cells of amorphous InGaZnO₄, semicore potentials raised In's by 10%, Ga's by 9% and Zn's by 4%. No value here is corrected for that. In five defects' cells with the usual potentials, a cutoff of 600 eV or four k-points moved an element's in r²SCAN by under 1% on average. No larger cell was tried, and no second code has repeated a film.", "lab_check": "Against seven measured couplings of Zn, Ga and O in crystalline oxides and hydroxides, r²SCAN's median miss was 20%, which misses our bar of 15%, LAK's 20% and HSE06's 18%. r²SCAN's were 20 to 26% too small at three Ga, 43% at the one Zn, and up to 17% too large at three O. With semicore potentials, which we tried afterwards, its median miss was 18%. We found none at In or H, or in a film.", "series": "Quadrupole couplings: single H atoms in oxygen vacancies in amorphous In–Ga–Zn oxide (In:Ga:Zn = 1:2:1)", "cell": {"name": "cell 3, site 150", "atoms_with_no_defect": "In18 Ga36 Zn18 O99", "side_Å": 12.83, "film's_density_g/cm³": 5.66}, "charge": "−1", "hydrogen_is": "H on metal", "metals_about_the_vacant_site_in_the_perfect_film": "InGa2Zn", "atoms_within_4_Å_of_the_defect_or_described_below,_by_their_numbers_in_this_cell,_xyz_in_Å": "the vacant site: -0.26 -0.19 -0.03; H 170: 0.00 0.00 0.00; Zn 71: 1.05 -1.18 -0.69; In 17: 0.26 1.61 1.10; Ga 53: -1.95 -1.52 0.97; O 152: -1.45 -2.60 -0.48; O 95: 1.27 0.12 2.47; O 148: 1.47 -2.24 0.86; O 158: -3.08 -0.17 0.50; O 120: -1.42 2.54 0.18; O 91: 2.56 -0.19 -1.54; O 100: -1.03 -1.62 2.53; O 150: 1.17 2.77 -0.55; Ga 21: 0.82 -1.66 2.53; O 166: 0.69 -1.96 -2.45; Zn 66: 2.30 1.68 -1.64; O 136: -1.78 -0.16 -3.08; Zn 70: -3.10 1.74 -0.20; In 9: -1.36 -2.25 -2.63; O 98: -0.79 2.13 2.82; O 147: 0.98 1.46 -3.35; Zn 63: 1.66 -0.41 -3.50; In 3: -0.68 3.62 -1.38; Ga 50: -3.31 0.89 -2.42", "about_this_form": ["In r²SCAN this form's highest filled level lies over the conduction edge or within 0.3 eV of it, so in a larger cell the band may take its electrons.", "Its H is bonded as at charge +1, and metals nearby trap the two further electrons. Except in Ga-rich films with no In, such forms nearly always lie over their site's form at +1 in HSE06, even with the Fermi level at the conduction edge."], "nuclei": [{"nucleus": "²H of atom 170", "is": "an H on metal", "neighbours_(and_how_many_O_each_metal_has)": "Zn at 1.73 Å (3 O), In at 1.97 Å (5 O); nearest O at 2.78 and 2.81 Å", "C_Q_MHz": {"r²SCAN": 0.051, "LAK": 0.052, "HSE06": 0.053}, "η": {"r²SCAN": 0.26, "LAK": 0.25, "HSE06": 0.27}}, {"nucleus": "¹⁷O of atom 98", "is": "the most changed O within 4 Å", "neighbours_(and_how_many_O_each_metal_has)": "Ga at 1.86 Å (5 O), Zn at 1.95 Å (4 O), In at 2.08 Å (5 O)", "from_the_defect_Å": 3.62, "in_the_perfect_film": "Ga at 1.91 Å (5 O), Zn at 2.00 Å (4 O), In at 2.08 Å (5 O), Zn at 2.27 Å (5 O)", "moved_from_there_Å": 0.92, "in_the_perfect_film_in_r²SCAN": {"C_Q_MHz": 3.57, "η": 0.24}, "C_Q_MHz": {"r²SCAN": 4.1, "LAK": 3.86, "HSE06": 4.27}, "η": {"r²SCAN": 0.19, "LAK": 0.24, "HSE06": 0.2}}, {"nucleus": "⁶⁷Zn of atom 71", "is": "the nearest metal to an H on metal", "neighbours": "O at 1.92, 1.95 and 1.99 Å; H at 1.73 Å; nearest metal Zn at 2.98 Å", "from_the_defect_Å": 1.73, "in_the_perfect_film": "O at 1.93, 1.94, 1.95 and 2.03 Å; nearest metal Ga at 3.10 Å", "moved_from_there_Å": 0.27, "in_the_perfect_film_in_r²SCAN": {"C_Q_MHz": 18.4, "η": 0.43}, "C_Q_MHz": {"r²SCAN": -18.2, "LAK": -18.2, "HSE06": -18.7}, "η": {"r²SCAN": 0.56, "LAK": 0.57, "HSE06": 0.53}}, {"nucleus": "⁷¹Ga of atom 50", "is": "a metal with a share of the trapped electrons", "neighbours": "O at 1.90, 1.96 and 2.08 Å; nearest metal Zn at 2.38 Å", "from_the_defect_Å": 4.02, "in_the_perfect_film": "O at 1.83, 1.86, 1.86 and 1.86 Å; nearest metal In at 2.99 Å", "moved_from_there_Å": 1.04, "s_electrons_gained_in_r²SCAN": 0.21, "in_the_perfect_film_in_r²SCAN": {"C_Q_MHz": 10.1, "η": 0.32}, "C_Q_MHz": {"r²SCAN": -32.0, "LAK": -33.3, "HSE06": -33.5}, "η": {"r²SCAN": 0.46, "LAK": 0.43, "HSE06": 0.43}}, {"nucleus": "⁶⁷Zn of atom 70", "is": "a metal with a share of the trapped electrons", "neighbours": "O at 1.89, 1.98 and 2.04 Å; nearest metal Ga at 2.38 Å", "from_the_defect_Å": 3.44, "in_the_perfect_film": "O at 1.97, 1.98, 2.01, 2.27 and 2.33 Å; nearest metal Zn at 2.96 Å", "moved_from_there_Å": 0.87, "s_electrons_gained_in_r²SCAN": 0.11, "in_the_perfect_film_in_r²SCAN": {"C_Q_MHz": 23.1, "η": 0.56}, "C_Q_MHz": {"r²SCAN": 19.0, "LAK": 19.0, "HSE06": 19.0}, "η": {"r²SCAN": 0.43, "LAK": 0.49, "HSE06": 0.5}}], "other_atoms_within_4_Å": {"columns": "the atom (and its neighbours), its distance from the defect in Å, C_Q in MHz in the perfect film in r²SCAN, the same here in r²SCAN, LAK and HSE06, and η here in r²SCAN", "rows": ["In 17 (5 O and 1 H, was 5 O) 1.97 -111 207 204 219 0.60", "Ga 53 (4 O, was 5 O) 2.37 18.0 22.4 22.7 23.3 0.67", "O 152 (InGa2) 2.73 4.97 5.38 5.07 5.58 0.29", "O 95 (InGa2) 2.78 5.58 5.49 5.08 5.70 0.45", "O 148 (InGaZn) 2.81 4.64 5.17 4.72 5.40 0.40", "O 158 (Ga2Zn) 2.87 5.04 5.38 5.08 5.61 0.42", "O 120 (In2Zn, was InGaZn) 2.91 4.58 3.17 2.91 3.45 0.34", "O 91 (Zn4, was Zn3) 2.99 3.33 1.85 -1.62 1.94 0.92", "O 100 (InGa2) 3.03 5.52 5.82 5.41 6.07 0.32", "O 150 (In2Zn2) 3.06 -2.45 -1.56 -1.57 -1.60 0.79", "Ga 21 (4 O) 3.14 12.5 14.8 14.8 15.0 0.93", "O 166 (InGaZn2) 3.14 2.32 2.48 2.22 2.65 0.47", "Zn 66 (4 O) 3.29 15.7 31.1 31.8 31.7 0.45", "O 136 (InGa2) 3.41 5.25 5.11 4.81 5.31 0.47", "In 9 (5 O) 3.49 288 -272 -270 -286 0.38", "O 147 (InGaZn2, was GaZn2) 3.78 4.38 3.76 3.50 3.95 0.81", "Zn 63 (5 O, was 4 O) 3.90 -40.8 21.7 22.2 21.7 0.40", "In 3 (5 O, was 6 O) 3.94 96 -239 -237 -254 0.99"]}, "run_times": ["r²SCAN ground state, with core levels and field gradients, in VASP, 2 runs (171 atoms): 829 to 1,114 s each on 16 vCPUs (AMD EPYC, Intel Xeon).", "LAK ground state, with core levels and field gradients, in VASP (171 atoms): 751 s on 16 vCPUs (Intel Xeon).", "HSE06 ground state, with core levels and field gradients, in VASP (171 atoms): 3,161 s on 16 vCPUs (Intel Xeon)."]}